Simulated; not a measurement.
{"formula": "K2PdSe10", "space_group": "Pbam", "property": "relaxed structure and ground state", "method": {"name": "PBE", "program": "dft", "in_general": "The crystal is relaxed with density functional theory in a plane-wave PAW code, using PBE, a GGA functional, with spin. DFT starts from a learned potential's guess (PET-MAD or PET-OMat) where that lies near the starting structure, and from the starting structure too where the guess goes far. A few collinear magnetic orders are tried wherever a moment survives, and the relaxation keeps the starting symmetry unless such an order lowers it. All this is at 0 K, for perfectly ordered crystals, without zero-point energy, spin–orbit coupling, a Hubbard U or long-range dispersion forces."}, "structure": {"cell": {"a": 8.61, "b": 16.847, "c": 11.439}, "sites": [["K", "4g", 0.219, 0.1159, 0], ["K", "4h", 0.2621, 0.3891, 0.5], ["Pd", "4e", 0, 0, 0.2509], ["Se", "4g", 0.1552, 0.4057, 0], ["Se", "4h", 0.184, 0.1748, 0.5], ["Se", "8i", 0.0285, 0.8551, 0.2311], ["Se", "8i", 0.1619, 0.647, 0.3313], ["Se", "8i", 0.2128, 0.3263, 0.1673], ["Se", "8i", 0.2157, 0.5143, 0.2693]], "relaxed_in": "PBE", "starting_structure": "a measured one from the Crystallography Open Database", "before_relaxation": {"space_group": "Pbam", "cell": {"a": 8.293, "b": 16.432, "c": 10.987}, "sites": [["K", "4g", 0.2224, 0.1256, 0], ["K", "4h", 0.2329, 0.3881, 0.5], ["Pd", "4e", 0, 0, 0.2515], ["Se", "4g", 0.1464, 0.4106, 0], ["Se", "4h", 0.1729, 0.1763, 0.5], ["Se", "8i", 0.0353, 0.8535, 0.2322], ["Se", "8i", 0.1555, 0.6524, 0.3329], ["Se", "8i", 0.1992, 0.3249, 0.1666], ["Se", "8i", 0.2083, 0.5175, 0.2692]]}}, "values": {"volume_Å3_per_atom": 31.91, "density_g_per_cm3": 3.9, "formation_energy_eV_per_atom": -0.404, "band_gap_eV": 0.89, "least_direct_gap_eV": 0.89, "magnetic_order": "none"}, "measured": ["The calculation began from the structure of COD 8107492 (Kim, Zeitschrift für Kristallographie - New Crystal Structures, 2023, doi:10.1515/ncrs-2023-0081)."], "notes_on_the_results": {"notes": ["Relaxed K₂PdSe₁₀: space group Pbam, 52 atoms in the primitive cell, 31.91 Å³ per atom, 3.90 g/cm³", "Neighbours: K1 has 10 Se at 3.43 to 4.03 Å and 2 Pd at 3.95 Å [5 more Se at 4.76 to 4.87 Å]. K2 has 8 Se at 3.40 to 3.97 Å and 2 Pd at 3.98 Å [2 more Se at 4.17 Å]. Pd has 4 Se (2 at 2.46 and 2 at 2.47 Å) [PdSe₄ square]. Se1, Se2 and Se5 have 2 Se at 2.39 Å (107 to 109° apart) and 2 K at 3.67 to 4.03 Å. Se3 and Se6 have 1 Se at 2.39 Å, 1 Pd at 2.46 to 2.47 Å (Se–Se–Pd 108 to 109°) and 2 K at 3.40 to 3.61 Å. Se4 has 2 Se at 2.39 Å (108° apart) and 1 K at 3.96 Å.", "DFT ends in this structure both from the starting structure and from a learned potential's guess.", "Formation energy: −0.404 eV per atom, from bcc K (space group Im-3m), fcc Pd (space group Fm-3m) and trigonal Se (space group P3_121).", "Magnetism: no moments survive from a start with parallel spins.", "Band gap (PBE): 0.89 eV, direct, at Γ."]}, "run_times": {"this_calculation": ["The learned potential PET-MAD, first guess at the structure, which DFT may not use (52 atoms): 24 s on 4 vCPUs (AMD EPYC).", "PBE single point, 5 runs (52 atoms): from 24 s (8 k-points, spin-polarised) to 48 s (32 k-points) on 16 vCPUs (AMD EPYC), summing to 2.7 min.", "PBE relaxation, 2 runs (52 atoms): 46 s (8 k-points, 9 steps) and 87 s (12 k-points, 11 steps) on 16 vCPUs (AMD EPYC).", "PBE single point with band energies, 2 runs (52 atoms, 18 k-points): 32 s (bands at 4 k-points) and 54 s (bands at 36 k-points) on 16 vCPUs (AMD EPYC).", "Together these used 1.7 vCPU-hours."]}}